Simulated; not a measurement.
{"formula": "Mg6Se5S", "space_group": "C2/m", "property": "surface energy and band edges", "of": {"face": "(1 1 1)", "termination": "Mg2Se2, with Mg2SeS at 1.22 Å beneath it as cut"}, "method": {"name": "r²SCAN on a slab, with HSE06 for the band edges that are marked so", "program": "dft", "known_error": "In our tests on ten faces, ionisation energies were on average 0.4 eV off in HSE06 and 0.8 in r²SCAN, and up to 1.1 and 1.7 too low (MgO), and seven faces' affinities 0.3 and 0.4 eV off on average, and up to 0.9 and 1.2; the surface energy is untested."}, "notes": ["The cut breaks 15.2 Mg–Se (2.70 to 2.77 Å) and 3.0 Mg–S (2.66 Å) bonds per nm², for the two new faces together.", "The slab is bare and stoichiometric. A learned potential (PET-OMat) chose its cut and starting positions, from which r²SCAN relaxed it, with its middle held. A reconstruction may have been missed.", "The remaining notes are on the crystal's structure and ground state.", "The gap in r²SCAN is typically 20 to 30% too narrow, by our tests."], "structure": {"cell": {"a": 6.65, "b": 11.519, "c": 6.648, "beta": 109.47}, "sites": [["Mg", "4i", 0.2573, 0, 0.7463], ["Mg", "8j", 0.2447, 0.3375, 0.7469], ["Se", "2a", 0, 0, 0], ["Se", "4g", 0, 0.3331, 0], ["Se", "4h", 0, 0.1669, 0.5], ["S", "2d", 0, 0.5, 0.5]], "relaxed_in": "r²SCAN", "starting_structure": "a calculated one from the Alexandria database", "slab": {"atoms": 60, "thickness_A": 18.2, "surface_cell": {"a": 6.65, "b": 10.16, "gamma": 102.6}}}, "values": {"surface_energy_J_per_m2": 0.6, "ionisation_energy_eV": 5.42, "electron_affinity_eV": 2.85, "ionisation_energy_hse06_eV": 5.68, "electron_affinity_hse06_eV": 2.91, "gap_at_face_eV": 2.58, "tensile_surface_stress_averaged_over_directions_N_per_m": 0.7, "outer_atoms_move_out_from_slab_middle_A": {"Mg": -0.27, "Se": 0.15}}, "ground_state": {"method": "r²SCAN", "program": "dft", "energy_above_hull_meV_per_atom": 16, "magnetic_order": "none"}, "run_times": {"this_property": ["The learned potential PET-OMat, first guess at the structure, which DFT may not use (12 atoms): 11 s on 4 vCPUs (AMD EPYC).", "The learned potential PET-OMat, screening and relaxations of candidate slabs, 3 runs (at most 128 atoms): from 32 s (1 face) to 6.0 min (17 faces) on 16 vCPUs (AMD EPYC), summing to 7.2 min.", "r²SCAN relaxation in a fixed cell, 6 runs (cell with vacuum): from 24 s (36 atoms, 6 k-points, 5 steps) to 70 s (72 atoms, 4 k-points, 4 steps) on 16 vCPUs (AMD EPYC), summing to 4.2 min.", "r²SCAN single point, 7 runs (cell with vacuum): from 19 s (48 atoms, 4 k-points) to 57 s (60 atoms, 8 k-points) on 16 vCPUs (AMD EPYC), summing to 3.4 min.", "r²SCAN single point, 5 runs: from 12 s (12 atoms, 54 k-points) to 58 s (48 atoms, 4 k-points, cell with vacuum) on 4 vCPUs (AMD EPYC), summing to 2.3 min.", "r²SCAN single point with band energies, 3 runs (cell with vacuum): from 75 s (72 atoms, 6 k-points, bands at 14 k-points) to 1.8 min (72 atoms, 6 k-points, bands at 17 k-points) on 16 vCPUs (AMD EPYC), summing to 4.4 min.", "r²SCAN single point with band energies (12 atoms, 36 k-points, bands at 1 k-point): 9 s on 4 vCPUs (AMD EPYC).", "HSE06 single point with band energies (12 atoms, 36 k-points, bands at 2 k-points): 25 s on 16 vCPUs (AMD EPYC).", "HSE06 single point, 2 runs (4 k-points, cell with vacuum): 16 min (36 atoms) and 1.9 h (48 atoms) on 16 vCPUs (AMD EPYC).", "HSE06 single point, unfinished (48 atoms, 4 k-points, cell with vacuum): 5.0 h on 16 vCPUs (AMD EPYC).", "Together these used 120 vCPU-hours.", "These runs were for 3 cuts of its faces together."]}}